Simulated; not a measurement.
{"formula": "MgCoCl4·8H2O", "space_group": "P-1", "property": "effective masses", "method": {"name": "r²SCAN+U+rVV10 without spin–orbit coupling or phonons, as the bare bands' conductivity masses, averaged over each edge's carriers at 300 K", "program": "The DFT code and BoltzTraP2 26.3.1"}, "notes": ["A carrier's mass is the harmonic mean over directions.", "The distance to the next band is the least at one k-point, among the states within 0.1 eV of the edge.", "The moments are held in their order, which a real crystal may have lost at 300 K. Another order, even of nearly the same energy, can halve or double a heavy mass.", "Values are capped at 50 mₑ. A heavier mass is only rough, and the interpolation's noise can make it far too light.", "These masses can depend strongly on the U, and with the same U two codes differed by a quarter in one of our tests. Real carriers in such a crystal may hop as small polarons, which are left out.", "The remaining notes are on the crystal's structure and ground state.", "In our tests on oxides, the gap in r²SCAN with a U missed measured ones by 0.5 eV on average, and was about as often too wide as too narrow.", "r²SCAN+U+rVV10 can choose the wrong magnetic order, or give one to a crystal that really has none."], "caution": "Some of these results are doubtful; see the notes after them.", "values": {"electron_mass_mₑ": "over 50", "electron_masses_by_direction_mₑ": {"at 9° from b": "over 50", "at 18° from [10−1]": "over 50", "at 14° from [1−11]": "over 50"}, "electron_density_of_states_mass_mₑ": 24, "effective_density_of_conduction_states_at_300_K_per_cm3": 3e+21, "distance_to_the_next_conduction_band_of_its_spin_eV": 0.78, "hole_mass_mₑ": 28, "hole_masses_by_direction_mₑ": {"at 18° from b": 16, "at 12° from [10−1]": 37, "at 27° from [1−11]": "over 50"}, "hole_density_of_states_mass_mₑ": 14, "effective_density_of_valence_states_at_300_K_per_cm3": 1.3e+21, "distance_to_the_next_valence_band_of_its_spin_eV": 0.01}, "structure": {"cell": {"a": 5.975, "b": 6.265, "c": 8.345, "alpha": 80.91, "beta": 89.91, "gamma": 82.74}, "sites": [["Mg", "1a", 0, 0, 0], ["Co", "1h", 0.5, 0.5, 0.5], ["O", "2i", 0.0989, 0.6793, 0.0967], ["O", "2i", 0.1719, 0.9416, 0.7947], ["O", "2i", 0.2425, 0.7442, 0.4354], ["O", "2i", 0.2904, 0.0951, 0.0883], ["H", "2i", -0.0145, 0.5963, 0.1506], ["H", "2i", 0.0946, 0.7312, 0.4839], ["H", "2i", 0.2386, 0.6375, 0.1598], ["H", "2i", 0.2463, 0.7958, 0.7855], ["H", "2i", 0.2232, 0.0438, 0.707], ["H", "2i", 0.2685, 0.8954, 0.4331], ["H", "2i", 0.2829, 0.1612, 0.1866], ["H", "2i", 0.3708, 0.1869, 0.0093], ["Cl", "2i", 0.2482, 0.2373, 0.4401], ["Cl", "2i", 0.378, 0.4591, 0.7834]], "relaxed_in": "r²SCAN+U+rVV10 (U = 2.3 eV on Co)", "starting_structure": "a measured one from the Crystallography Open Database"}, "ground_state": {"method": "r²SCAN+U+rVV10", "program": "dft", "energy_above_hull_meV_per_atom": 0, "magnetic_order": "antiferromagnetic"}, "notes_on_the_results": {"notes": ["Electrons: 2300 mₑ at 9° from b, 5200 at 18° from [10−1] and 8200 at 14° from [1−11], with a harmonic mean of 4000. Their density-of-states mass, with all bands and valleys, is 24.2 mₑ. At the edge's own wavevector, the next band of its spin lies 0.81 eV higher. Among the states within 0.1 eV of the edge, that vertical distance falls to about 0.78 eV.", "Holes: 15.8 mₑ at 18° from b, 37.4 at 12° from [10−1] and 62 at 27° from [1−11], with a harmonic mean of 28.3. Their density-of-states mass, with all bands and valleys, is 14.2 mₑ. At the edge's own wavevector, the next band of its spin lies 0.10 eV lower. Among the states within 0.1 eV of the edge, that vertical distance falls to about 0.01 eV.", "The magnetic cell is twice as large as the crystal's primitive cell. That folds the bands, so the next band can be the same one, brought from another wavevector.", "The remaining notes are on the crystal's structure and ground state.", "Its volume ends 6% smaller than in the measured structure from which it began. The calculation leaves out thermal and zero-point expansion."], "on_the_method": {"known_error": "We have no test on magnets or on crystals of molecules or on bands as narrow as its electrons' and holes', whose masses depend strongly on the functional and the U, and whose real carriers often hop as small polarons."}}, "run_times": {"this_property": ["r²SCAN+U+rVV10 single point with band energies, 5 runs (60 atoms, 75 k-points, spin-polarised): from 44 s (bands at 51 k-points) to 3.2 min (bands at 320 k-points) on 16 vCPUs, summing to 9.3 min.", "BoltzTraP2, band interpolation and Boltzmann transport (60 atoms, 10 bands, 79 irreducible k-points): 3 s on 4 vCPUs (AMD EPYC).", "Together these used 2.5 vCPU-hours."]}}